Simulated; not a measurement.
{"formula": "Sr2AgGa3Ge4", "space_group": "P-4m2", "property": "optical response and colour of a metal", "method": {"name": "r²SCAN", "program": "dft", "known_error": "In our tests on 21 metals, its reflectance near 633 nm missed the measured one by 4 percentage points in the median, but by 19 to 28 in copper, TiN and AuAl₂, and in an earlier test by 38 in VN."}, "notes": ["The spectrum is that of independent particles, without local fields or spin–orbit coupling. The free electrons' damping isn't calculated, but taken as 0.1 eV. The transitions between bands are smeared by 0.1 eV, and their lifetimes, which would smooth peaks and dips, are left out.", "A reflectance is a flat surface's at normal incidence, and the colour is that of its mirror reflection in daylight. They and ε are means over polarisations. The film is free-standing and has that mean ε, and the sunlight is AM1.5G. The sphere is far smaller than the wavelength, and a value for a range is a mean over photon energy. The dip is the lowest clear local minimum from 390 to 750 nm, and its place is only rough.", "The lowest plasmon is taken as the first energy at which ε₁ rises through zero with an ε₂ under 2, or under 5 if that zero is sharp. The strongest peak of energy loss can lie far higher. Over 8 eV ε₁ often grazes zero, so the plasmon can be many eV wide, and another zero could have counted. Its energy hasn't been tested against measurement."], "structure": {"cell": {"a": 4.61, "c": 10.205}, "sites": [["Sr", "2g", 0, 0.5, 0.2483], ["Ag", "1a", 0, 0, 0], ["Ga", "1b", 0.5, 0.5, 0], ["Ga", "2g", 0, 0.5, 0.6229], ["Ge", "1c", 0.5, 0.5, 0.5], ["Ge", "1d", 0, 0, 0.5], ["Ge", "2g", 0, 0.5, 0.8671]], "relaxed_in": "r²SCAN", "starting_structure": "a calculated one from the Alexandria database"}, "values": {"unscreened_plasma_energy_of_free_electrons_eV": 4.93, "least_unscreened_plasma_energy_over_polarisations_eV": 1.54, "polarisation_of_plasmon_and_onset": "across c", "lowest_plasmon_eV": 13.27, "interband_onset_eV": null, "reflectance_percent": {"450 nm": 55, "550 nm": 52, "633 nm": 53, "650 nm": 53}, "permittivity_at_633_nm": {"ε1": 5.3, "ε2": 22}, "dip_in_reflectance": {"wavelength_nm": 580, "reflectance_percent": 51}, "interband_ε2": {"0.5 eV": 46, "0.75 eV": 35, "1 eV": 16, "1.25 eV": 12, "1.5 eV": 12, "2 eV": 21, "3 eV": 19, "5 eV": 6.1}, "colour_CIELAB": {"L*": 78, "a*": 0, "b*": -3, "C*": 3}, "sunlight_absorbed_by_an_opaque_piece_percent": 40, "daylight_through_a_10_nm_film_percent": 20, "width_of_hyperbolic_range_eV": 0.42, "absorption_of_a_small_sphere_in_water_um2_per_um3": {"400 to 700 nm": 12, "700 to 1350 nm": 5.4}, "mean_interband_ε2_from_800_to_2500_nm": 23}, "ground_state": {"method": "r²SCAN", "program": "dft", "energy_above_hull_meV_per_atom": 64, "magnetic_order": "none"}, "notes_on_the_results": {"notes": ["The free electrons' plasma energy is 4.93 eV (5.9 across c and 1.5 along c). The plasmon is given for light polarised across c, where the crystal conducts best. That polarisation's ε₁ first rises through zero at 2.01 eV, but with an ε₂ of 16 that is too damped to count as a plasmon. The lowest zero that is sharp, or has little loss, is the plasmon at 13.27 eV.", "Up to 8 eV, the mean ε₂ of the transitions between bands has a local peak of 23 at 2.4 eV. For light polarised across c, the ε₂ of the transitions between bands is already over 1 at 0.3 eV, the lowest energy that is looked at, so no onset is given. A clear window, in which it stays under 1 just above the plasmon, is looked for only where the plasmon lies under 5 eV.", "At 633 nm, by axis, ε is −0.41 + 16i across c and 17 + 33i along c. Depending on the polarisation, it reflects 51% across c and 57% along c, a contrast of 6 points.", "The absorption of a small sphere of it in water has no strong, clear peak between 0.5 and 5 eV, but rises to 78 μm² per μm³ by 5 eV. The sphere's plasmon needs ε₁ near −3.5 and a small ε₂.", "From 0.96 eV to 1.38 eV the crystal is hyperbolic: ε₁ is negative for one polarisation and positive for another, and in both larger in size than ε₂. The loss matters least at 1.15 eV, where ε is −27 + 16i across c and 18 + 11i along c. Its lower end is set by the positive ε₁, and just beyond it ε is 13 + 13i along c. Its upper end is set by the negative ε₁, and just beyond it ε is −13 + 13i across c."]}, "run_times": {"this_property": ["r²SCAN single point with independent-particle optics (10 atoms, 294 k-points, 147-point k-mesh for the optics, 141 bands, k·p interpolation between the k-points): 97 s on 4 vCPUs (AMD EPYC)."]}}